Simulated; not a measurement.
{"formula": "AgTe", "space_group": "Pnma", "property": "the gap and the moments in HISS, a hybrid with two range separations", "method": {"name": "a middle-range hybrid, starting from the crystal as relaxed in r²SCAN+rVV10", "program": "dft", "run_in": "HISS", "in_general": "HISS has exact exchange only at middle range (Lucero et al., 2012). Spin–orbit coupling and zero-point motion are left out. Allowing for those, in our tests it usually beat HSE06 in main-group semiconductors above 1.5 eV (tetrahedral ones mostly within 0.3), copper and silver halides, and wide-gap ionic crystals, though there it stays too narrow. Narrower gaps were too wide, and transition-metal oxides' by up to 3 eV. The DFT code gives the levels and the moments, and our own scripts find the band edges among them.", "caveats": ["Spin–orbit coupling, which is left out, may narrow this gap. In our tests on 257 tellurides, pooled over methods from PBE and r²SCAN to hybrids and G₀W₀, it took 0.2 eV off the gap in the median, and up to 0.6.", "The authors of HISS fitted its three parameters partly to the band gaps of a small set of solids, and this crystal may have been among them."]}, "notes": ["The DFT code calculated the crystal as relaxed in r²SCAN+rVV10, with no atom moved, in HISS, which has exact exchange only at middle range, on PBE: at most 36%, where two electrons are 0.8 Å apart, and none where they meet or are far apart."], "values": {"band_gap_by_HISS_in_eV": 1.07, "excess_of_the_least_direct_gap_over_the_band_gap_by_HISS_in_eV": 0.02}, "structure": {"cell": {"a": 19.889, "b": 8.942, "c": 4.656}, "sites": [["Ag", "4c", 0.0579, 0.25, 0.2106], ["Ag", "4c", 0.3457, 0.25, 0.2152], ["Ag", "8d", 0.0688, 0.0039, 0.6088], ["Te", "4c", 0.2402, 0.25, 0.8106], ["Te", "4c", 0.4747, 0.25, 0.7989], ["Te", "8d", 0.1586, 0.0227, 0.069]], "relaxed_in": "r²SCAN+rVV10", "starting_structure": "a measured one from the Crystallography Open Database"}, "notes_on_the_results": {"notes": ["Band gap (HISS): 1.07 eV, indirect, from a point near k = (0, 0, 0.11) to Γ. At their nearest, the two edges' k-points lie 0.15 Å⁻¹ apart. The least direct gap is 1.09 eV, at Γ. Spin–orbit coupling, which is left out, may narrow this gap. In our tests on 257 tellurides, pooled over methods from PBE and r²SCAN to hybrids and G₀W₀, it took 0.2 eV off the gap in the median, and up to 0.6. r²SCAN+rVV10's own gap is 0.54 eV, and its least direct gap is 0.57 eV. Here k is in the reciprocal axes of the conventional cell."]}, "run_times": {"this_calculation": ["HISS single point with band energies (32 atoms, 15 k-points, bands at 9 k-points): 11 min on 32 vCPUs (AMD EPYC)."]}}